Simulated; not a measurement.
{"formula": "Cs3MnCl7", "space_group": "P4/mbm", "property": "magnetic ground state among collinear orders", "method": {"name": "r²SCAN+U+rVV10 (U = 1.7 eV on Mn)", "program": "dft", "known_error": "On oxides and halides with a U in our tests, it told rightly whether a magnet has a net moment or is an antiferromagnet in 158 of 184, missed measured ordered moments by 0.3 μB on average, and gave an order to 10 of 11 that really have none. Its competing phases and elements may have used any of our builds. Put on one zero, their energies agreed within 0.13 meV per atom in nine of ten, but about one magnetic run in fifty ended in another state."}, "notes": ["The moments are spins alone, and a site's is that within a sphere whose radius is about 0.4 of its atom's shortest bond.", "A label such as Cl2 counts that element's sites, in the structure's order.", "In our tests on five chlorides and bromides, the gap in r²SCAN with a U was up to 1.5 eV too narrow."], "caution": "Some of these results are doubtful; see the notes after them.", "values": {"magnetic_order": "ferromagnetic", "kind_of_order_is_decided_in_this_method": false, "net_moment_μB_per_formula_unit": 3.0, "magnetisation_T": 0.1, "site_moments_μB": {"Mn": 3.15, "Cl2": -0.05, "Cl3": -0.05}, "list_of_orders": [{"order": "parallel spins", "energy_meV_per_magnetic_atom": 0}, {"order": "spins opposed in none of the Mn–Mn pairs at 6.90 Å and all at 7.13 Å", "energy_meV_per_magnetic_atom": 0.4}, {"order": "spins opposed in half of the Mn–Mn pairs at 6.90 Å and all at 7.13 Å", "energy_meV_per_magnetic_atom": 4.2}, {"order": "spins opposed in half of the Mn–Mn pairs at 6.90 Å and half at 7.13 Å", "energy_meV_per_magnetic_atom": 4.4}, {"order": "spins opposed in all of the Mn–Mn pairs at 6.90 Å and all at 7.13 Å", "energy_meV_per_magnetic_atom": 8.3}]}, "structure": {"cell": {"a": 9.756, "c": 7.131}, "sites": [["Cs", "2a", 0, 0, 0], ["Cs", "4h", 0.1792, 0.6792, 0.5], ["Mn", "2d", 0, 0.5, 0], ["Cl", "2b", 0, 0, 0.5], ["Cl", "4g", 0.1655, 0.6655, 0], ["Cl", "8k", 0.3829, 0.8829, 0.2272]], "relaxed_in": "r²SCAN+U+rVV10 (U = 1.7 eV on Mn)", "starting_structure": "a calculated one from the Alexandria database"}, "ground_state": {"method": "r²SCAN+U+rVV10", "program": "dft", "energy_above_hull_meV_per_atom": 30}, "notes_on_the_results": {"notes": ["By their coarse meshes of k-points, the list's energies can be several meV off.", "The magnetic order is undecided, since the lowest states are too close to rank with confidence. One of them has opposed spins and no net moment, and the values are for another.", "This is the lowest state found from seven collinear starts. The list's distances and energies, per Mn, are from rougher runs with fewer k-points, on the structure relaxed from parallel spins. With the full k-points, and relaxed only where that promised a gain, the best other state lies 0.4 meV per Mn higher. The gap depends on the order: in r²SCAN+U+rVV10 and on the same k-points, another state, with opposed spins and no net moment, has a gap that is 0.08 eV wider. The list leaves out further states, from +4.5 up."]}}